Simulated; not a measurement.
{"formula": "RuOCl2", "space_group": "Immm", "property": "electronic permittivity and Born charges", "method": {"name": "HSE06 perturbation theory, with the ions held, on the structure from r²SCAN+rVV10, in its magnetic order and averaged over that order's domains", "program": "dft", "known_error": "In our tests of HSE06 on 15 magnetic insulators, beside four in which it gave no value or didn't finish, the electronic permittivity was typically 6% from the measured one, and no crystal's mean error was much over 10%, except in two compounds of Eu, whose values were 20 and 51% too high, but no tested crystal was made of layers or chains or had a moment on a 4d or 5d metal."}, "notes": ["The indices and the reflectance, at normal incidence, hold well below the gap and above the vibrations, and the polarisability is by Clausius and Mossotti's relation. A single permittivity is a mean over directions, and the single index and the reflectance follow from the mean electronic permittivity. The principal indices are listed lowest first, and the birefringence is their spread.", "Tensors have x along a and y in the plane of a and b, and a Born tensor is that of the atom at its site's listed position, with a row for each direction of the field.", "The structure's stability wasn't tested in HSE06.", "The remaining notes are on the crystal's structure and ground state.", "Without a U, the gap in r²SCAN+rVV10 of a compound with moments on an open d shell can be several times too narrow.", "r²SCAN+rVV10 can choose the wrong magnetic order, or give one to a crystal that really has none."], "caution": "Some of these results are doubtful; see the notes after them.", "values": {"electronic_permittivity": 12.7, "refractive_index": 3.56, "principal_refractive_indices": [2.004, 2.48, 5.282], "birefringence": 3.278, "reflectance_below_the_gap": 0.315, "electronic_polarisability_Å3_per_formula_unit": 13.8, "electronic_permittivity_tensor": [[6.15, 0, 0], [0, 27.9, 0], [0, 0, 4.01]], "born_charges_e": [{"site": "Ru", "mean": 8.56, "tensor": [[4.47, 0, 0], [0, 19.26, 0], [0, 0, 1.95]]}, {"site": "O", "mean": -6.21, "tensor": [[-0.77, 0, 0], [0, -17.46, 0], [0, 0, -0.42]]}, {"site": "Cl", "mean": -1.17, "tensor": [[-1.85, 0, 0], [0, -0.9, 0], [0, 0, -0.76]]}]}, "structure": {"cell": {"a": 3.533, "b": 3.662, "c": 11.233}, "sites": [["Ru", "2a", 0, 0, 0], ["O", "2d", 0.5, 0, 0.5], ["Cl", "4j", 0.5, 0, 0.1432]], "relaxed_in": "r²SCAN+rVV10", "starting_structure": "a calculated one from the Materials Project"}, "ground_state": {"method": "r²SCAN+rVV10", "program": "dft", "energy_above_hull_meV_per_atom": 0, "magnetic_order": "antiferromagnetic"}, "notes_on_the_results": {"notes": ["Light that passes straight through the layers has indices of 2.480 and 5.282, which differ by 2.802.", "Where the gap without exact exchange is narrow or closed, as it is here, HSE06's electronic permittivity can be far off.", "The remaining notes are on the crystal's structure and ground state.", "The ground state leaves out spin–orbit coupling, which is strong on Ru, and can change or remove the moments, and with them the order and any gap."]}, "run_times": {"this_property": ["HSE06 single point (8 atoms, 60 k-points, spin-polarised): 16 s on 16 vCPUs (AMD EPYC).", "HSE06 DFPT permittivity and Born charges with their ground state (8 atoms, 60 k-points, 2,080-point k-mesh for the field's response in a reduced basis, 32-point k-mesh for the exact exchange in that response, spin-polarised): 89 min on 32 vCPUs (Intel Xeon).", "Together these used 47 vCPU-hours."]}}